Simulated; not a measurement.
{"formula": "Ca3FeAlSi3O12", "space_group": "Ia-3", "property": "effective masses", "method": {"name": "r²SCAN+U without spin–orbit coupling or phonons, as the bare bands' conductivity masses, averaged over each edge's carriers at 300 K", "program": "The DFT code and BoltzTraP2 26.3.1"}, "notes": ["The distance to the next band is the least at one k-point, among the states within 0.1 eV of the edge.", "The moments are held in their order, which a real crystal may have lost at 300 K. Another order, even of nearly the same energy, can halve or double a heavy mass.", "Values are capped at 50 mₑ. A heavier mass is only rough, and the interpolation's noise can make it far too light.", "These masses can depend strongly on the U, and with the same U two codes differed by a quarter in one of our tests. Real carriers in such a crystal may hop as small polarons, which are left out.", "The remaining notes are on the crystal's structure and ground state.", "In our tests on oxides, the gap in r²SCAN with a U missed measured ones by 0.5 eV on average, and was about as often too wide as too narrow.", "r²SCAN+U can choose the wrong magnetic order, or give one to a crystal that really has none."], "caution": "Some of these results are doubtful; see the notes after them.", "values": {"electron_mass_mₑ": "over 50", "electron_density_of_states_mass_mₑ": 32, "effective_density_of_conduction_states_at_300_K_per_cm3": 4.5e+21, "distance_to_the_next_conduction_band_of_its_spin_eV": 0.0, "hole_mass_mₑ": 20, "hole_density_of_states_mass_mₑ": 15, "effective_density_of_valence_states_at_300_K_per_cm3": 1.5e+21, "distance_to_the_next_valence_band_of_its_spin_eV": 0.0}, "structure": {"cell": {"a": 11.958}, "sites": [["Ca", "24d", 0.1226, 0, 0.25], ["Fe", "8a", 0, 0, 0], ["Al", "8b", 0.25, 0.25, 0.25], ["Si", "24d", 0.3707, 0, 0.25], ["O", "48e", 0.0423, 0.0494, 0.6555], ["O", "48e", 0.0985, 0.2054, 0.2855]], "relaxed_in": "r²SCAN+U (U = 2.5 eV on Fe)", "starting_structure": "a calculated one from the Materials Project"}, "ground_state": {"method": "r²SCAN+U", "program": "dft", "energy_above_hull_meV_per_atom": 3, "magnetic_order": "antiferromagnetic"}, "notes_on_the_results": {"notes": ["Electrons: 6700 mₑ in all directions. Their density-of-states mass, with all bands and valleys, is 31.6 mₑ. Four bands of one spin meet at the edge, to within 5 meV.", "Four bands of one spin meet at the valence top, to within 5 meV.", "The magnetic cell is twice as large as the crystal's primitive cell. That folds the bands, so the next band can be the same one, brought from another wavevector."], "on_the_method": {"known_error": "We have no test on magnets or on bands as narrow as its electrons' and holes', whose masses depend strongly on the functional and the U, and whose real carriers often hop as small polarons."}}, "run_times": {"this_property": ["r²SCAN+U single point with band energies, 11 runs (160 atoms, 32 k-points, spin-polarised): from 51 s (bands at 1 k-point) to 9.5 min (bands at 80 k-points) on 16 vCPUs (AMD EPYC), summing to 60 min.", "BoltzTraP2, band interpolation and Boltzmann transport (160 atoms, 72 bands, 22 irreducible k-points): 5 s on 4 vCPUs (AMD EPYC).", "Together these used 16 vCPU-hours."]}}